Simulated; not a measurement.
{"formula": "Mg2ZnSe2S", "space_group": "Cmc2_1", "property": "Bader charges", "method": {"name": "r²SCAN, with Bader's analysis of the density", "program": "our DFT code", "known_error": "In our tests on over 100 crystals, our DFT code's and VASP's mean charges of an element differed by 0.01 e in the median, and by about 0.3 e at most, in perchlorates, where our DFT code's match a calculation with all the electrons."}, "notes": ["A Bader charge is not an oxidation state: in a salt it's usually smaller, and in an alloy it also counts how the atoms share the space.", "Our own script averages the atoms' charges, and gives any maximum of the density on a bond between two like atoms of a non-metal or metalloid to those atoms.", "The remaining notes are on the crystal's structure and ground state.", "The gap in r²SCAN is typically 20 to 30% too narrow, by our tests."], "values": {"mean_charges_e": {"Mg": 1.66, "Zn": 0.92, "Se": -1.45, "S": -1.33}, "mean_basin_volumes_Å3": {"Mg": 6.7, "Zn": 14.1, "Se": 41.1, "S": 33.5}}, "structure": {"cell": {"a": 12.335, "b": 7.063, "c": 6.575}, "sites": [["Mg", "8b", 0.1598, 0.1744, 0], ["Zn", "4a", 0, 0.3483, 0.4813], ["Se", "8b", 0.1596, 0.1752, 0.6086], ["S", "4a", 0, 0.3472, 0.1233]], "relaxed_in": "r²SCAN", "starting_structure": "a calculated one from the Alexandria database"}, "ground_state": {"method": "r²SCAN", "program": "our DFT code", "energy_above_hull_meV_per_atom": 30, "magnetic_order": "none"}, "run_times": {"this_property": ["Our DFT code, r²SCAN single point with Bader charges (12 atoms, 128 k-points): 28 s on 4 vCPUs (AMD EPYC)."]}}